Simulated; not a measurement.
{"formula": "Ca3AuAl3Si2", "space_group": "P-62m", "property": "surface energy and work function", "of": {"face": "(1 0 -1 1)", "terminations": ["Al, with Ca at 0.26 Å beneath it as cut", "Ca, with Al at 0.60 Å beneath it as cut"]}, "method": {"name": "r²SCAN on a slab", "program": "dft", "known_error": "In our r²SCAN tests, work functions were 0.2 eV too low on average and up to 0.7 (37 faces of 16 crystals), and five elements' mean surface energies within 21% of measurement; compounds' are untested."}, "notes": ["The surface stress is rough: in our test on one face of a metal, it went from 0.8 to 1.9 N/m with the mesh and the thickness.", "The cut breaks 17.5 Ca–Al (3.17 to 3.38 Å), 11.6 Ca–Si (3.01 Å), 7.8 Ca–Ca (3.58 Å), 5.8 Au–Al (2.76 Å), 3.9 Al–Al (2.90 Å) and 1.9 Al–Si (2.69 Å) bonds per nm², for the two new faces together.", "The slab's two sides differ, so its energy and stress are their means, and any pair of numbers is in the order of the terminations.", "The slab is bare and stoichiometric. A learned potential (PET-OMat) chose its cut and starting positions, from which r²SCAN relaxed it, with its middle held. A reconstruction may have been missed, and no other thickness was tried.", "The values leave out spin–orbit coupling."], "structure": {"cell": {"a": 6.934, "c": 4.382}, "sites": [["Ca", "3f", 0.4274, 0, 0], ["Au", "1a", 0, 0, 0], ["Al", "3g", 0.7585, 0, 0.5], ["Si", "2d", "1/3", "2/3", 0.5]], "relaxed_in": "r²SCAN", "starting_structure": "a calculated one from the Alexandria database", "slab": {"atoms": 27, "thickness_A": 10.6, "surface_cell": {"a": 6.93, "b": 8.2, "gamma": 65.0}}}, "values": {"mean_surface_energy_J_per_m2": 1.2, "work_function_eV": [3.31, 2.79], "mean_tensile_surface_stress_averaged_over_directions_N_per_m": 0.8, "outer_atoms_move_out_from_slab_middle_A": [{"Al": -0.21}, {"Ca": 0.0}]}, "ground_state": {"method": "r²SCAN", "program": "dft", "energy_above_hull_meV_per_atom": 0, "magnetic_order": "none"}, "notes_on_the_results": {"notes": ["Another cut of this face gives 1.19 J/m², as the mean of its two sides."]}, "run_times": {"this_property": ["The learned potential PET-OMat, first guess at the structure, which DFT may not use (9 atoms): 7 s on 4 vCPUs (AMD EPYC).", "The learned potential PET-OMat, screening and relaxations of candidate slabs, 4 runs (at most 112 atoms): from 22 s (1 face) to 4.7 min (11 faces) on 16 vCPUs (AMD EPYC), summing to 6.6 min.", "r²SCAN relaxation in a fixed cell, 4 runs (cell with vacuum): from 18 s (27 atoms, 36 k-points, 4 steps) to 84 s (54 atoms, 15 k-points, 5 steps) on 16 vCPUs (AMD EPYC), summing to 3.1 min.", "r²SCAN single point, 5 runs: from 18 s (27 atoms, 64 k-points, cell with vacuum) to 85 s (54 atoms, 35 k-points, cell with vacuum) on 16 vCPUs (AMD EPYC), summing to 4.0 min.", "r²SCAN single point, 3 runs (9 atoms): from 15 s (960 k-points) to 1.7 min (1,064 k-points) on 4 vCPUs (AMD EPYC), summing to 2.8 min.", "Together these used 3.9 vCPU-hours.", "These runs were for 4 cuts of its faces together."]}}